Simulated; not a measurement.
{"formula": "Hg5TeSe4", "space_group": "P3m1", "property": "orbital make-up of the electronic states", "method": {"name": "r²SCAN+rVV10, with Löwdin's projections of the states", "program": "our DFT code", "known_error": "In our tests on 61 crystals, our DFT code and VASP agreed within 0.05 eV on a centre and 1 point on a share nine times in ten, but another choice of orbitals often changes a share by 10 to 60% of itself, and typically moves a centre by 0.1 eV, or by 0.3 for an early metal's d and 0.7 for a metal's p."}, "notes": ["Our DFT code projects the states on free atoms' orbitals, made orthogonal by Löwdin's method, and our own script averages over energy, so counts and shares are approximate.", "A shell's centre is the mean energy of the middle 80% of its filled states, over all its element's atoms, and its marks are the means around their 10% and 90% points. Its count includes its share of the bonds, so a formally empty shell has one too.", "Energies are from the Fermi level, and states are counted down to −17 eV. A shell may have gaps between its marks, so its centre is a mean and needn't be a level. Weight in a distant band can pull a mark far out, and the centre too.", "Densities of states are of both spins, and are converged to about 5%, except beside narrow peaks and in dips. Those at the Fermi level are averaged over about 0.1 eV, so beside a steep edge they take in its tail.", "The rest of the states lies in shells that aren't named, such as most elements' outer s, or in no orbital, as between the atoms. Most metals' empty p shells aren't projected on, so their neighbours' counts and shares take in part of that weight.", "These states are calculated without spin–orbit coupling, which would split Hg 5d, Se 4p and Te 5p."], "caution": "The crystal's structure or ground state is in some doubt; see the notes after the results.", "structure": {"cell": {"a": 4.396, "c": 36.018}, "sites": [["Hg", "1a", 0, 0, 0], ["Hg", "1a", 0, 0, 0.1952], ["Hg", "1a", 0, 0, 0.3903], ["Hg", "1a", 0, 0, 0.586], ["Hg", "1a", 0, 0, 0.7934], ["Hg", "1b", "1/3", "2/3", 0.0976], ["Hg", "1b", "1/3", "2/3", 0.2927], ["Hg", "1b", "1/3", "2/3", 0.4878], ["Hg", "1b", "1/3", "2/3", 0.6958], ["Hg", "1b", "1/3", "2/3", 0.903], ["Te", "1a", 0, 0, 0.6645], ["Te", "1a", 0, 0, 0.8717], ["Se", "1a", 0, 0, 0.0741], ["Se", "1a", 0, 0, 0.2693], ["Se", "1a", 0, 0, 0.4646], ["Se", "1b", "1/3", "2/3", 0.1717], ["Se", "1b", "1/3", "2/3", 0.367], ["Se", "1b", "1/3", "2/3", 0.5622], ["Se", "1b", "1/3", "2/3", 0.7693], ["Se", "1b", "1/3", "2/3", 0.9764]], "relaxed_in": "r²SCAN+rVV10", "starting_structure": "a calculated one from the Alexandria database"}, "values": {"filled_shells": {"Hg 5d": {"electrons_per_atom": 10.0, "centre_eV": -7.08, "lower_mark_eV": -7.5, "upper_mark_eV": -5.9}, "Te 5s": {"electrons_per_atom": 1.9, "centre_eV": -11.41, "lower_mark_eV": -12.0, "upper_mark_eV": -6.5}, "Te 5p": {"electrons_per_atom": 4.9, "centre_eV": -2.56, "lower_mark_eV": -6.5, "upper_mark_eV": -0.8}, "Se 4p": {"electrons_per_atom": 4.9, "centre_eV": -2.98, "lower_mark_eV": -6.8, "upper_mark_eV": -1.3}}, "states_at_the_fermi_level_per_eV_per_atom": 0.028, "mean_states_per_eV_per_atom_in_ranges_from_the_fermi_level": {"−1.5 to 0 eV": 0.36, "−0.3 to 0 eV": 0.05, "0 to 0.3 eV": 0.015, "0 to 1.5 eV": 0.084}, "shares_at_the_fermi_level_percent": {"Te 5p": 57, "Se 4p": 23, "Hg 5d": 8, "the rest": 11}, "states_at_the_fermi_level_per_eV_per_atom_of_its_element": {"Hg 5d": 0.005, "Te 5s": 0.0, "Te 5p": 0.16, "Se 4p": 0.016}}, "ground_state": {"method": "r²SCAN+rVV10", "program": "our DFT code", "energy_above_hull_meV_per_atom": 34, "magnetic_order": "none"}, "notes_on_the_results": {"notes": ["Within 1.5 eV of the Fermi level the density of states, per eV and atom and averaged over about 0.1 eV, is highest (1.04) at the lower end of that range. Within 1.5 eV of the Fermi level it is lowest (0.014) at +0.15 eV.", "The remaining notes are on the crystal's structure and ground state.", "The ground state's bands, in r²SCAN+rVV10, touch or overlap only slightly, and that functional can close a real gap."]}, "run_times": {"this_property": ["Our DFT code, r²SCAN+rVV10 single point with density of states (20 atoms, 243 k-points, 867-point k-mesh for the density of states): 2.5 min on 16 vCPUs (AMD EPYC)."]}}